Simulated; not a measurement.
{"series": "Defects on As's site in InAs, at a charge of 0, as scatterers of heat", "what_changes": "the guest", "about": "These values are gathered from the members' own records, and the series may have further members that aren't given here. A pair of members is compared in the methods that have both. The methods disagree on it if two put it in opposite orders, each by more than any stated margin, and it's otherwise too close to tell if one is within that margin. Signs are counted likewise. A percentage is null where the mean size is within the margin. Agreement between methods doesn't show that they're right.", "quantities": [{"quantity": "the thermal resistivity that 1e20 defects per cm³ add at 300 K, in m K/kW", "methods_and_checks": ["Each value is from VASP's force constants in that method, our T-matrix for one defect, and phono3py's Boltzmann equation, with our own sum over the three lowest branches. HSE06 and PBEsol take part of their force constants from r²SCAN, so the three aren't independent. Scattering by free carriers is left out, and for dopants that give them the measured added resistivity is typically four times r²SCAN's. For other impurities r²SCAN's is typically off by a factor of 1.6, either way. Both missed our pass mark of 1.5. Defects nearly always lower the conductivity, so the tally of signs says little here."], "members": [{"member": "H", "note": "It's rough in PBEsol, for a reason that its own record gives. In r²SCAN the guest has moved 1.4 Å off the site of the As that it replaces, so it isn't a plain substitution, and is more like an interstitial beside a vacancy.", "r²SCAN": 52.5, "HSE06": 50.5, "PBEsol": 60.6}, {"member": "N", "r²SCAN": 12.1, "HSE06": 10.1, "PBEsol": 14.0}, {"member": "F", "note": "It's rough in every method, for a reason that its own record gives. In r²SCAN the guest has moved 1.2 Å off the site of the As that it replaces, so it isn't a plain substitution, and is more like an interstitial beside a vacancy.", "r²SCAN": 61.2, "HSE06": 53.1, "PBEsol": 72.9}, {"member": "P", "r²SCAN": 3.95, "HSE06": 3.27, "PBEsol": 4.82}, {"member": "Sb", "r²SCAN": 8.74, "HSE06": 7.07, "PBEsol": 10.2}, {"member": "Bi", "r²SCAN": 29.6, "HSE06": 27.3, "PBEsol": 31.7}], "agreement": {"all methods": {"on_each_member's_sign": {"agree": 6, "disagree": 0}, "on_each_pair's_order": {"agree": 15, "disagree": 0}}, "HSE06 against r²SCAN": {"on_each_member's_sign": {"agree": 6, "disagree": 0}, "on_each_pair's_order": {"agree": 15, "disagree": 0}, "mean_difference": -2.79, "mean_absolute_difference_as_percent_of_the_mean_size": 10.0, "mean_absolute_difference_in_changes_between_members_as_percent_of_their_mean_size": 9.0}, "PBEsol against r²SCAN": {"on_each_member's_sign": {"agree": 6, "disagree": 0}, "on_each_pair's_order": {"agree": 15, "disagree": 0}, "mean_difference": 4.36, "mean_absolute_difference_as_percent_of_the_mean_size": 15.5, "mean_absolute_difference_in_changes_between_members_as_percent_of_their_mean_size": 17.1}}}, {"quantity": "the fall in the conductivity, as a mean over directions, at 300 K with 1e20 defects per cm³, in per cent", "methods_and_checks": ["Each value is from VASP's force constants in that method, our T-matrix for one defect, and phono3py's Boltzmann equation, with our own sum over the three lowest branches. HSE06 and PBEsol take part of their force constants from r²SCAN, so the three aren't independent. Scattering by free carriers is left out, and for dopants that give them the measured added resistivity is typically four times r²SCAN's. For other impurities r²SCAN's is typically off by a factor of 1.6, either way. Both missed our pass mark of 1.5. Defects nearly always lower the conductivity, so the tally of signs says little here."], "members": [{"member": "H", "note": "It's rough in PBEsol, for a reason that its own record gives. In r²SCAN the guest has moved 1.4 Å off the site of the As that it replaces, so it isn't a plain substitution, and is more like an interstitial beside a vacancy.", "r²SCAN": 57.0, "HSE06": 58.9, "PBEsol": 56.6}, {"member": "N", "r²SCAN": 23.5, "HSE06": 22.2, "PBEsol": 23.1}, {"member": "F", "note": "It's rough in every method, for a reason that its own record gives. In r²SCAN the guest has moved 1.2 Å off the site of the As that it replaces, so it isn't a plain substitution, and is more like an interstitial beside a vacancy.", "r²SCAN": 60.8, "HSE06": 60.2, "PBEsol": 61.1}, {"member": "P", "r²SCAN": 9.1, "HSE06": 8.5, "PBEsol": 9.4}, {"member": "Sb", "r²SCAN": 18.1, "HSE06": 16.7, "PBEsol": 18.1}, {"member": "Bi", "r²SCAN": 42.9, "HSE06": 43.7, "PBEsol": 40.6}], "agreement": {"margin": 1.0, "all methods": {"on_each_member's_sign": {"agree": 6, "disagree": 0}, "on_each_pair's_order": {"agree": 15, "disagree": 0}}, "HSE06 against r²SCAN": {"on_each_member's_sign": {"agree": 6, "disagree": 0}, "on_each_pair's_order": {"agree": 15, "disagree": 0}, "mean_difference": -0.2, "mean_absolute_difference_as_percent_of_the_mean_size": 3.1, "mean_absolute_difference_in_changes_between_members_as_percent_of_their_mean_size": 5.8}, "PBEsol against r²SCAN": {"on_each_member's_sign": {"agree": 6, "disagree": 0}, "on_each_pair's_order": {"agree": 15, "disagree": 0}, "mean_difference": -0.417, "mean_absolute_difference_as_percent_of_the_mean_size": 1.8, "mean_absolute_difference_in_changes_between_members_as_percent_of_their_mean_size": 3.9}}}, {"quantity": "the guest's mean stiffness against being moved alone, as a change in per cent from that of the atom that it replaces", "methods_and_checks": ["Each value is from VASP's force constants in that method, our T-matrix for one defect, and phono3py's Boltzmann equation, with our own sum over the three lowest branches. HSE06 and PBEsol take part of their force constants from r²SCAN, so the three aren't independent. Scattering by free carriers is left out, and for dopants that give them the measured added resistivity is typically four times r²SCAN's. For other impurities r²SCAN's is typically off by a factor of 1.6, either way. Both missed our pass mark of 1.5."], "members": [{"member": "H", "note": "It's rough in PBEsol, for a reason that its own record gives. In r²SCAN the guest has moved 1.4 Å off the site of the As that it replaces, so it isn't a plain substitution, and is more like an interstitial beside a vacancy.", "r²SCAN": -79.0, "HSE06": -81.0, "PBEsol": -79.0}, {"member": "N", "r²SCAN": 5.0, "HSE06": 5.0, "PBEsol": 8.0}, {"member": "F", "note": "It's rough in every method, for a reason that its own record gives. In r²SCAN the guest has moved 1.2 Å off the site of the As that it replaces, so it isn't a plain substitution, and is more like an interstitial beside a vacancy.", "r²SCAN": -63.0, "HSE06": -66.0, "PBEsol": -66.0}, {"member": "P", "r²SCAN": 2.0, "HSE06": 2.0, "PBEsol": 3.0}, {"member": "Sb", "r²SCAN": -1.0, "HSE06": -1.0, "PBEsol": -2.0}, {"member": "Bi", "r²SCAN": -5.0, "HSE06": -5.0, "PBEsol": -6.0}], "agreement": {"margin": 2.0, "all methods": {"on_each_member's_sign": {"agree": 4, "disagree": 0, "too_close_to_tell": 2}, "on_each_pair's_order": {"agree": 15, "disagree": 0}}, "HSE06 against r²SCAN": {"on_each_member's_sign": {"agree": 4, "disagree": 0, "too_close_to_tell": 2}, "on_each_pair's_order": {"agree": 15, "disagree": 0}, "mean_difference": -0.833, "mean_absolute_difference_as_percent_of_the_mean_size": 3.2, "mean_absolute_difference_in_changes_between_members_as_percent_of_their_mean_size": 3.4}, "PBEsol against r²SCAN": {"on_each_member's_sign": {"agree": 4, "disagree": 0, "too_close_to_tell": 2}, "on_each_pair's_order": {"agree": 15, "disagree": 0}, "mean_difference": -0.167, "mean_absolute_difference_as_percent_of_the_mean_size": 5.8, "mean_absolute_difference_in_changes_between_members_as_percent_of_their_mean_size": 6.0}}}]}